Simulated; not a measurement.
{"series": "A free film of α (corundum, R-3c) Al2O3 with (01-12) faces, 8 layers of cations thick, in a 2×2 cell, at its crystal's own lattice, bare, doped with 1 × (a dopant's neutral group) in the cell", "what_changes": "the dopant", "about": "These values are gathered from the members' own records, and the series may have further members that aren't given here. A pair of members is compared in the methods that have both. The methods disagree on it if two put it in opposite orders, each by more than any stated margin, and it's otherwise too close to tell if one is within that margin. Signs are counted likewise. A percentage is null where the mean size is within the margin. Agreement between methods doesn't show that they're right.", "quantities": [{"quantity": "the segregation energy from the middle to the top layer, in eV for each atom of the first-named dopant", "methods_and_checks": ["Single points, in VASP unless another code is named, on r²SCAN+rVV10 structures that the learned potential PET-MAD searched, at 0 K with static nuclei. One-shot HSE06 is HSE06's energy and levels on r²SCAN+rVV10's orbitals, without self-consistency. Each member is in the lowest form that was found to keep its phase and its dopants' depth, and their sites in those needn't be alike. r²SCAN+rVV10's segregation energies, against 4 estimated from annealed surfaces (Y in ZrO2 and Al2O3, Ca in MgO and Mg in Al2O3): 143% off on average (our mark is 50%), and 3 are too large in size; 4 of 4 have the right sign. This missed our marks. Their trends across dopants, and the solution energies, are unchecked. A search with twice the effort, from another seed, found a lower form, by over 0.05 eV a cell, in 3 of 35 of the dopants' depths that keep their phase. The largest gain was 1.05 eV a cell, or 70% of their mean solution energy."], "members": [{"member": "2 Mg for Al and 1 O vacancy", "note": "Its record lists doubts. With the dopants in the second layer, the O vacancy has ended at or partly at the top face, so the values there include its own segregation.", "r²SCAN+rVV10": -1.309, "r²SCAN": -1.247, "PBEsol": -1.205, "LDA": -1.24}, {"member": "1 La for Al", "r²SCAN+rVV10": -4.894, "r²SCAN": -4.947, "PBEsol": -4.346, "LDA": -4.314}, {"member": "1 Y for Al", "r²SCAN+rVV10": -2.52, "r²SCAN": -2.533, "PBEsol": -2.249, "LDA": -2.213}], "agreement": {"margin": 0.03, "all methods": {"on_each_member's_sign": {"agree": 3, "disagree": 0}, "on_each_pair's_order": {"agree": 3, "disagree": 0}}, "r²SCAN against r²SCAN+rVV10": {"on_each_member's_sign": {"agree": 3, "disagree": 0}, "on_each_pair's_order": {"agree": 3, "disagree": 0}, "mean_difference": -0.00133, "mean_absolute_difference_as_percent_of_the_mean_size": 1.5, "mean_absolute_difference_in_changes_between_members_as_percent_of_their_mean_size": 3.2}, "PBEsol against r²SCAN+rVV10": {"on_each_member's_sign": {"agree": 3, "disagree": 0}, "on_each_pair's_order": {"agree": 3, "disagree": 0}, "mean_difference": 0.308, "mean_absolute_difference_as_percent_of_the_mean_size": 10.6, "mean_absolute_difference_in_changes_between_members_as_percent_of_their_mean_size": 12.4}, "LDA against r²SCAN+rVV10": {"on_each_member's_sign": {"agree": 3, "disagree": 0}, "on_each_pair's_order": {"agree": 3, "disagree": 0}, "mean_difference": 0.319, "mean_absolute_difference_as_percent_of_the_mean_size": 11.0, "mean_absolute_difference_in_changes_between_members_as_percent_of_their_mean_size": 14.3}}}, {"quantity": "the segregation energy from the middle to the second layer, in eV for each atom of the first-named dopant", "methods_and_checks": ["Single points, in VASP unless another code is named, on r²SCAN+rVV10 structures that the learned potential PET-MAD searched, at 0 K with static nuclei. One-shot HSE06 is HSE06's energy and levels on r²SCAN+rVV10's orbitals, without self-consistency. Each member is in the lowest form that was found to keep its phase and its dopants' depth, and their sites in those needn't be alike. r²SCAN+rVV10's segregation energies, against 4 estimated from annealed surfaces (Y in ZrO2 and Al2O3, Ca in MgO and Mg in Al2O3): 143% off on average (our mark is 50%), and 3 are too large in size; 4 of 4 have the right sign. This missed our marks. Their trends across dopants, and the solution energies, are unchecked. A search with twice the effort, from another seed, found a lower form, by over 0.05 eV a cell, in 3 of 35 of the dopants' depths that keep their phase. The largest gain was 1.05 eV a cell, or 70% of their mean solution energy."], "members": [{"member": "2 Mg for Al and 1 O vacancy", "note": "Its record lists doubts. With the dopants in the second layer, the O vacancy has ended at or partly at the top face, so the values there include its own segregation.", "r²SCAN+rVV10": -0.987, "r²SCAN": -0.954, "PBEsol": -0.865, "LDA": -0.858}, {"member": "1 La for Al", "r²SCAN+rVV10": -1.056, "r²SCAN": -1.065, "PBEsol": -0.971, "LDA": -1.009}, {"member": "1 Y for Al", "r²SCAN+rVV10": -0.715, "r²SCAN": -0.72, "PBEsol": -0.656, "LDA": -0.666}], "agreement": {"margin": 0.03, "all methods": {"on_each_member's_sign": {"agree": 3, "disagree": 0}, "on_each_pair's_order": {"agree": 3, "disagree": 0}}, "r²SCAN against r²SCAN+rVV10": {"on_each_member's_sign": {"agree": 3, "disagree": 0}, "on_each_pair's_order": {"agree": 3, "disagree": 0}, "mean_difference": 0.00633, "mean_absolute_difference_as_percent_of_the_mean_size": 1.7, "mean_absolute_difference_in_changes_between_members_as_percent_of_their_mean_size": 12.3}, "PBEsol against r²SCAN+rVV10": {"on_each_member's_sign": {"agree": 3, "disagree": 0}, "on_each_pair's_order": {"agree": 3, "disagree": 0}, "mean_difference": 0.0887, "mean_absolute_difference_as_percent_of_the_mean_size": 9.6, "mean_absolute_difference_in_changes_between_members_as_percent_of_their_mean_size": 18.5}, "LDA against r²SCAN+rVV10": {"on_each_member's_sign": {"agree": 3, "disagree": 0}, "on_each_pair's_order": {"agree": 3, "disagree": 0}, "mean_difference": 0.075, "mean_absolute_difference_as_percent_of_the_mean_size": 8.2, "mean_absolute_difference_in_changes_between_members_as_percent_of_their_mean_size": 24.0}}}, {"quantity": "the segregation energy from the second to the top layer, in eV for each atom of the first-named dopant", "methods_and_checks": ["Single points, in VASP unless another code is named, on r²SCAN+rVV10 structures that the learned potential PET-MAD searched, at 0 K with static nuclei. One-shot HSE06 is HSE06's energy and levels on r²SCAN+rVV10's orbitals, without self-consistency. Each member is in the lowest form that was found to keep its phase and its dopants' depth, and their sites in those needn't be alike. r²SCAN+rVV10's segregation energies, against 4 estimated from annealed surfaces (Y in ZrO2 and Al2O3, Ca in MgO and Mg in Al2O3): 143% off on average (our mark is 50%), and 3 are too large in size; 4 of 4 have the right sign. This missed our marks. Their trends across dopants, and the solution energies, are unchecked. A search with twice the effort, from another seed, found a lower form, by over 0.05 eV a cell, in 3 of 35 of the dopants' depths that keep their phase. The largest gain was 1.05 eV a cell, or 70% of their mean solution energy."], "members": [{"member": "2 Mg for Al and 1 O vacancy", "note": "Its record lists doubts. With the dopants in the second layer, the O vacancy has ended at or partly at the top face, so the values there include its own segregation.", "r²SCAN+rVV10": -0.321, "r²SCAN": -0.293, "PBEsol": -0.34, "LDA": -0.382}, {"member": "1 La for Al", "r²SCAN+rVV10": -3.838, "r²SCAN": -3.883, "PBEsol": -3.374, "LDA": -3.305}, {"member": "1 Y for Al", "r²SCAN+rVV10": -1.805, "r²SCAN": -1.813, "PBEsol": -1.593, "LDA": -1.547}], "agreement": {"margin": 0.03, "all methods": {"on_each_member's_sign": {"agree": 3, "disagree": 0}, "on_each_pair's_order": {"agree": 3, "disagree": 0}}, "r²SCAN against r²SCAN+rVV10": {"on_each_member's_sign": {"agree": 3, "disagree": 0}, "on_each_pair's_order": {"agree": 3, "disagree": 0}, "mean_difference": -0.00833, "mean_absolute_difference_as_percent_of_the_mean_size": 1.4, "mean_absolute_difference_in_changes_between_members_as_percent_of_their_mean_size": 2.1}, "PBEsol against r²SCAN+rVV10": {"on_each_member's_sign": {"agree": 3, "disagree": 0}, "on_each_pair's_order": {"agree": 3, "disagree": 0}, "mean_difference": 0.219, "mean_absolute_difference_as_percent_of_the_mean_size": 11.7, "mean_absolute_difference_in_changes_between_members_as_percent_of_their_mean_size": 13.7}, "LDA against r²SCAN+rVV10": {"on_each_member's_sign": {"agree": 3, "disagree": 0}, "on_each_pair's_order": {"agree": 3, "disagree": 0}, "mean_difference": 0.243, "mean_absolute_difference_as_percent_of_the_mean_size": 14.3, "mean_absolute_difference_in_changes_between_members_as_percent_of_their_mean_size": 16.9}}}, {"quantity": "the solution energy in the middle, against the dopants' and the host's own compounds, in eV for each atom of the first-named dopant", "methods_and_checks": ["Single points, in VASP unless another code is named, on r²SCAN+rVV10 structures that the learned potential PET-MAD searched, at 0 K with static nuclei. One-shot HSE06 is HSE06's energy and levels on r²SCAN+rVV10's orbitals, without self-consistency. Each member is in the lowest form that was found to keep its phase and its dopants' depth, and their sites in those needn't be alike. r²SCAN+rVV10's segregation energies, against 4 estimated from annealed surfaces (Y in ZrO2 and Al2O3, Ca in MgO and Mg in Al2O3): 143% off on average (our mark is 50%), and 3 are too large in size; 4 of 4 have the right sign. This missed our marks. Their trends across dopants, and the solution energies, are unchecked. A search with twice the effort, from another seed, found a lower form, by over 0.05 eV a cell, in 3 of 35 of the dopants' depths that keep their phase. The largest gain was 1.05 eV a cell, or 70% of their mean solution energy."], "members": [{"member": "2 Mg for Al and 1 O vacancy", "note": "Its record lists doubts. With the dopants in the second layer, the O vacancy has ended at or partly at the top face, so the values there include its own segregation.", "r²SCAN+rVV10": 1.666, "r²SCAN": 1.611, "PBEsol": 1.562, "LDA": 1.574}, {"member": "1 La for Al", "r²SCAN+rVV10": 4.268, "r²SCAN": 4.353, "PBEsol": 3.851, "LDA": 3.715}, {"member": "1 Y for Al", "r²SCAN+rVV10": 2.515, "r²SCAN": 2.591, "PBEsol": 2.323, "LDA": 2.169}], "agreement": {"margin": 0.03, "all methods": {"on_each_member's_sign": {"agree": 3, "disagree": 0}, "on_each_pair's_order": {"agree": 3, "disagree": 0}}, "r²SCAN against r²SCAN+rVV10": {"on_each_member's_sign": {"agree": 3, "disagree": 0}, "on_each_pair's_order": {"agree": 3, "disagree": 0}, "mean_difference": 0.0353, "mean_absolute_difference_as_percent_of_the_mean_size": 2.6, "mean_absolute_difference_in_changes_between_members_as_percent_of_their_mean_size": 5.4}, "PBEsol against r²SCAN+rVV10": {"on_each_member's_sign": {"agree": 3, "disagree": 0}, "on_each_pair's_order": {"agree": 3, "disagree": 0}, "mean_difference": -0.238, "mean_absolute_difference_as_percent_of_the_mean_size": 8.4, "mean_absolute_difference_in_changes_between_members_as_percent_of_their_mean_size": 12.0}, "LDA against r²SCAN+rVV10": {"on_each_member's_sign": {"agree": 3, "disagree": 0}, "on_each_pair's_order": {"agree": 3, "disagree": 0}, "mean_difference": -0.33, "mean_absolute_difference_as_percent_of_the_mean_size": 11.7, "mean_absolute_difference_in_changes_between_members_as_percent_of_their_mean_size": 17.7}}}, {"quantity": "the solution energy in the top layer, against the dopants' and the host's own compounds, in eV for each atom of the first-named dopant", "methods_and_checks": ["Single points, in VASP unless another code is named, on r²SCAN+rVV10 structures that the learned potential PET-MAD searched, at 0 K with static nuclei. One-shot HSE06 is HSE06's energy and levels on r²SCAN+rVV10's orbitals, without self-consistency. Each member is in the lowest form that was found to keep its phase and its dopants' depth, and their sites in those needn't be alike. r²SCAN+rVV10's segregation energies, against 4 estimated from annealed surfaces (Y in ZrO2 and Al2O3, Ca in MgO and Mg in Al2O3): 143% off on average (our mark is 50%), and 3 are too large in size; 4 of 4 have the right sign. This missed our marks. Their trends across dopants, and the solution energies, are unchecked. A search with twice the effort, from another seed, found a lower form, by over 0.05 eV a cell, in 3 of 35 of the dopants' depths that keep their phase. The largest gain was 1.05 eV a cell, or 70% of their mean solution energy."], "members": [{"member": "2 Mg for Al and 1 O vacancy", "note": "Its record lists doubts. With the dopants in the second layer, the O vacancy has ended at or partly at the top face, so the values there include its own segregation.", "r²SCAN+rVV10": 0.357, "r²SCAN": 0.364, "PBEsol": 0.357, "LDA": 0.334}, {"member": "1 La for Al", "r²SCAN+rVV10": -0.626, "r²SCAN": -0.594, "PBEsol": -0.494, "LDA": -0.599}, {"member": "1 Y for Al", "r²SCAN+rVV10": -0.006, "r²SCAN": 0.058, "PBEsol": 0.074, "LDA": -0.044}], "agreement": {"margin": 0.03, "all methods": {"on_each_member's_sign": {"agree": 2, "disagree": 1}, "on_each_pair's_order": {"agree": 3, "disagree": 0}}, "r²SCAN against r²SCAN+rVV10": {"on_each_member's_sign": {"agree": 2, "disagree": 0, "too_close_to_tell": 1}, "on_each_pair's_order": {"agree": 3, "disagree": 0}, "mean_difference": 0.0343, "mean_absolute_difference_as_percent_of_the_mean_size": 10.4, "mean_absolute_difference_in_changes_between_members_as_percent_of_their_mean_size": 5.8}, "PBEsol against r²SCAN+rVV10": {"on_each_member's_sign": {"agree": 2, "disagree": 0, "too_close_to_tell": 1}, "on_each_pair's_order": {"agree": 3, "disagree": 0}, "mean_difference": 0.0707, "mean_absolute_difference_as_percent_of_the_mean_size": 21.4, "mean_absolute_difference_in_changes_between_members_as_percent_of_their_mean_size": 13.4}, "LDA against r²SCAN+rVV10": {"on_each_member's_sign": {"agree": 2, "disagree": 0, "too_close_to_tell": 1}, "on_each_pair's_order": {"agree": 3, "disagree": 0}, "mean_difference": -0.0113, "mean_absolute_difference_as_percent_of_the_mean_size": 8.9, "mean_absolute_difference_in_changes_between_members_as_percent_of_their_mean_size": 6.6}}}, {"quantity": "the change in the top's vacuum level over the bottom's, with the dopants in the top layer, in eV", "methods_and_checks": ["Single points, in VASP unless another code is named, on r²SCAN+rVV10 structures that the learned potential PET-MAD searched, at 0 K with static nuclei. One-shot HSE06 is HSE06's energy and levels on r²SCAN+rVV10's orbitals, without self-consistency. Each member is in the lowest form that was found to keep its phase and its dopants' depth, and their sites in those needn't be alike. It hasn't been checked against measurements. A search with twice the effort, from another seed, found a lower form, by over 0.05 eV a cell, in 3 of 35 of the dopants' depths that keep their phase. The largest gain was 1.05 eV a cell, or 70% of their mean solution energy. A doped film often has several nearly tied forms, and which is lowest can change the vacuum's step by 1 eV, or as much as its whole size."], "members": [{"member": "2 Mg for Al and 1 O vacancy", "note": "Its record lists doubts. With the dopants in the second layer, the O vacancy has ended at or partly at the top face, so the values there include its own segregation.", "r²SCAN+rVV10": -0.48, "r²SCAN": -0.48, "PBEsol": -0.46, "LDA": -0.46}, {"member": "1 La for Al", "r²SCAN+rVV10": -1.32, "r²SCAN": -1.32, "PBEsol": -1.24, "LDA": -1.25}, {"member": "1 Y for Al", "r²SCAN+rVV10": -0.96, "r²SCAN": -0.97, "PBEsol": -0.91, "LDA": -0.91}], "agreement": {"margin": 0.05, "all methods": {"on_each_member's_sign": {"agree": 3, "disagree": 0}, "on_each_pair's_order": {"agree": 3, "disagree": 0}}, "r²SCAN against r²SCAN+rVV10": {"on_each_member's_sign": {"agree": 3, "disagree": 0}, "on_each_pair's_order": {"agree": 3, "disagree": 0}, "mean_difference": -0.00333, "mean_absolute_difference_as_percent_of_the_mean_size": 0.4, "mean_absolute_difference_in_changes_between_members_as_percent_of_their_mean_size": 1.2}, "PBEsol against r²SCAN+rVV10": {"on_each_member's_sign": {"agree": 3, "disagree": 0}, "on_each_pair's_order": {"agree": 3, "disagree": 0}, "mean_difference": 0.05, "mean_absolute_difference_as_percent_of_the_mean_size": 5.4, "mean_absolute_difference_in_changes_between_members_as_percent_of_their_mean_size": 7.1}, "LDA against r²SCAN+rVV10": {"on_each_member's_sign": {"agree": 3, "disagree": 0}, "on_each_pair's_order": {"agree": 3, "disagree": 0}, "mean_difference": 0.0467, "mean_absolute_difference_as_percent_of_the_mean_size": 5.1, "mean_absolute_difference_in_changes_between_members_as_percent_of_their_mean_size": 6.0}}}]}